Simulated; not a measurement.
{"formula": "Ba2MgWO6", "space_group": "Fm-3m", "property": "point defect", "of": {"defect": "interstitial H"}, "method": {"name": "r²SCAN supercell at one k-point, searched from several starting structures in PBEsol, relaxed in VASP, given its energies by single points in our DFT code, corrected for its size, and set against HSE06's band edges", "program": "VASP 6.6.1 for the supercells' structures, with our DFT code for their energies, our DFT code for the band edges and the permittivity, and pydefect 0.10.1 for the correction", "known_error": "This sort of defect wasn't checked systematically, but donors' levels deeper than 0.1 eV were 0.4 eV from measured ones on average, and anion vacancies' 0.6 eV; formation energies were 0.5 eV off for Schottky and Frenkel pairs, nearly all in halides, and a like calculation of neutral oxygen vacancies was 0.8 eV off. All those tests but the oxygen vacancies' had VASP's energies for the supercells, and not our DFT code's. The cells weren't relaxed again in our DFT code, which would usually change the energies only slightly. A capture's relaxation and emission peak are more sensitive to that."}, "notes": ["Charges from +1 to −1 were calculated, in a supercell of 60 atoms whose images lie 9.9 Å apart. There, at one mean-value k-point, away from Γ, VASP relaxed nine defect structures with PBEsol, and then, with r²SCAN, the best at each charge that the defect held. A relaxation stops, often at its first step in the second functional, once it is predicted to gain under 4 meV more in the first or 8 meV in the second, and that gain is counted. One that runs out of steps may have up to 50 meV left. The size correction (after Kumagai and Oba) uses a static permittivity of 21.", "Only its likeliest places were calculated, so a lower one may have been missed. Only the nearest neighbours are listed, so longer bonds may be left out. In such a compound of W, HSE06's gap may be too wide as well as too narrow, and the levels' depths err with it. The edges' error also passes into the formation energies of charged states, and of those with a shallow or localised carrier.", "The remaining notes are on the crystal's structure and ground state.", "In a wide-gap oxide of Ti, V, Nb, Ta, Mo or W, the gap in r²SCAN is typically 0 to 15% below the measured edge of absorption, by our tests."], "caution": "Some of these results are doubtful; see the notes after them.", "structure": {"cell": {"a": 8.113}, "sites": [["Ba", "8c", 0.25, 0.25, 0.25], ["Mg", "4a", 0, 0, 0], ["W", "4b", 0.5, 0.5, 0.5], ["O", "24e", 0.262, 0, 0]], "relaxed_in": "r²SCAN", "starting_structure": "a measured one from the Crystallography Open Database"}, "values": {"host_band_gap_eV": 4.32, "stable_charges": [1, 0], "further_charges_may_be_stable": true, "transition_levels": [{"charges": "+1/0", "above_valence_band_eV": 3.51, "below_conduction_band_eV": 0.81, "kind": "electron localised at the defect"}], "formation_energy_with_fermi_level_at_valence_band_top_eV": {"+1": -1.59, "0": 1.92}, "formation_energy_with_fermi_level_in_mid_gap_eV": 0.57, "growth_for_these_energies": {"favours_the_defect": "most", "chemical_potentials_from_elements_at_0_K_eV": {"H": -0.71}, "in_equilibrium_with": ["H₂ gas at 1000 K and 1 bar"]}, "unpaired_electrons": {"+1": 0, "0": 1}, "capture_of_a_carrier": {"charge_before": 0, "captures": "hole", "zero_phonon_line_eV": 3.51, "relaxation_energy_eV": 0.95, "mean_phonon_energy_meV": 77, "huang_rhys_factor": 12.3, "classical_barrier_to_nonradiative_capture_eV": 1.74, "emission_peak_if_radiative_eV": 2.56, "emission_width_at_300_K_eV": 0.67}}, "ground_state": {"method": "r²SCAN", "program": "our DFT code", "energy_above_hull_meV_per_atom": 0, "magnetic_order": "none"}, "notes_on_the_results": {"notes": ["Aligned by the mean electrostatic potential, HSE06's valence-band top lies 0.75 eV below r²SCAN's, and its conduction-band bottom 0.36 eV above r²SCAN's, whose gap is 3.21 eV with the supercell's settings. These values leave out spin–orbit coupling, which narrows the ground state's gap by 0.03 eV. Unless it is said below, a deep level stays put while those edges move, so its depth changes by that edge's shift.", "The formation energies and levels are from single points in our DFT code with r²SCAN, at the same k-point, on the structures that VASP relaxed: the perfect cell's and the defect's at charges of +1, 0 and −1, and also as the trapped electron distorts it. The elements' energies are our DFT code's too, as the chemical potentials are. The structures, the spins, the orbitals that decide which states count and the relaxation that follows a capture are VASP's. So are r²SCAN's own gap and band edges above, and the energy by which the perfect crystal traps a carrier, which therefore compares only roughly with the energies here.", "At the level (+1/0) the electron is localised on a single W (one with 6 O neighbours). Its energy is taken from the orbital that it fills, in the distorted cell with that orbital empty, since r²SCAN would spread it out, and moves with the conduction-band bottom from r²SCAN to HSE06. It isn't known whether the defect can turn negative, since no starting structure put a second electron into the first one's distortion.", "At a charge of +1, it has 1 O at 0.98 Å. At a charge of 0 the defect has the localised electron. 70% of its orbital is on one W, with 23% in all on three O nearby. The W's 6 bonds to O, of 1.84 to 2.18 Å, change by between −0.01 and +0.10 Å.", "At a charge of 0 the defect can capture a hole from the valence-band top, which frees 3.51 eV. The atoms then move, by 2.1 amu^½ Å in mass-weighted distance, and give 0.95 eV to phonons, so the emission peaks at 2.56 eV. Of that relaxation, 0.36 eV is the correction for the cell's size, mostly for the ions' polarisation beyond it. The motion and its forces are only those within the cell. By the forces that set off that motion, the phonons' mean energy is 77 meV, and so the Huang–Rhys factor is 12. That makes the band 0.63 eV wide at half its height in the cold, and 0.67 eV at 300 K. The two states' parabolas cross 1.7 eV up, which is the classical barrier to capture without light. Any error in HSE06's gap passes into these energies. Stiff modes rule the phonons' mean energy, so the Huang–Rhys factor is a lower bound. The hole is taken from its band's edge, though by this method it first traps itself in this crystal, by 0.46 eV, which would lower the zero-phonon line by as much. In our tests in GaN, this method's emission peaks were 0.15 to 0.9 eV too low.", "By this method an electron also traps itself in the perfect crystal, by 0.35 eV, so no more than the rest of its depth binds it to the defect.", "With the Fermi level at the valence-band top, the formation energy is 7.30 eV at a charge of −1. By these runs that charge is never stable, and in a larger cell the defect may not keep it.", "H₂ is taken as no richer than at 1000 K and 1 bar, and all else is at 0 K. Steam and hydrogen's other gaseous compounds are counted only as solids at 0 K, so in a crystal that hydrogen reduces easily the true formation energy is higher. With the Fermi level less than 1.59 eV above the valence-band top its energy is below zero, so it would form until it had pushed the Fermi level back."]}, "run_times": {"this_property": ["Our DFT code, HSE06 single point (10 atoms, 4×4×4 k-mesh): 11 s on 16 vCPUs (AMD EPYC).", "Our DFT code, r²SCAN single point with band energies, 2 runs (10 atoms, 5×5×5 k-mesh): 5 s (bands at 16 k-points) and 7 s (bands at 4 k-points) on 4 vCPUs (Intel Xeon).", "Our DFT code, r²SCAN DFPT Γ-point phonons, permittivity and Born charges with their ground state (10 atoms, 4×4×4 k-mesh, further k-points of its own for the field's response): 27 s on 4 vCPUs (AMD EPYC).", "pydefect, finite-size charge corrections, 14 runs: 2 to 4 s each on 4 vCPUs (AMD EPYC), summing to 41 s.", "Our DFT code, r²SCAN single point, 5 runs (1 k-point): from 20 s (61 atoms, charged cell) to 40 s (61 atoms, spin-polarised) on 4 vCPUs (Intel Xeon), summing to 2.1 min.", "Its runs, timed or not, include those on the perfect crystal, and any on an element, but not those behind its hull of competing phases."]}}